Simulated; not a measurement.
{"formula": "Eu3Zn2Sb3O14", "space_group": "R-3m", "property": "refractive index and optical absorption", "method": {"name": "r²SCAN by independent particles, moved to HSE06's gap, without excitons, local fields, phonons or spin–orbit coupling", "program": "dft", "known_error": "We have no test on magnets, and in our tests on 54 other crystals with direct gaps over 1.2 eV, it missed the refractive index measured below the gap by 3% on average."}, "notes": ["Spin–orbit coupling, which is left out, splits a partly filled f shell, and may change the gap and this spectrum markedly.", "The onsets share the error of HSE06's gap. We have no test on trivalent europium, whose empty 4f level may set the gap, and in our tests on three chalcogenides of divalent europium, whose gaps start from 4f levels, HSE06 was 1 to 1.5 eV narrower than the measured gap.", "Coordinates of k are in the reciprocal axes of the conventional cell.", "The remaining notes are on the crystal's structure and ground state.", "r²SCAN puts Eu's filled 4f levels too high, which narrows the gap of a compound of divalent Eu or closes it, and its volume can be 5% too small. It also binds trivalent Eu too weakly, by about 0.6 eV for each Eu atom beyond its usual error, in our test against measurement.", "Beside the open 4f shell of trivalent Ce, Eu or Yb, the gap in r²SCAN usually opens at the 4f levels, and was 4 to 8 times too narrow in our tests on five oxides.", "r²SCAN can choose the wrong magnetic order, or give one to a crystal that really has none."], "caution": "Some of these results are doubtful; see the notes after them.", "structure": {"cell": {"a": 7.431, "c": 17.205}, "sites": [["Eu", "9d", 0.5, 0, 0.5], ["Zn", "3a", 0, 0, 0], ["Zn", "3b", 0, 0, 0.5], ["Sb", "9e", 0.5, 0, 0], ["O", "6c", 0, 0, 0.1111], ["O", "18h", 0.132, 0.868, 0.6878], ["O", "18h", 0.1469, 0.8531, 0.445]], "relaxed_in": "r²SCAN", "starting_structure": "a guess, made by putting other elements into another crystal's structure, and relaxing or resizing it with learned potentials"}, "values": {"refractive_index_at_long_wavelengths": 1.95, "electronic_permittivity": 3.82, "refractive_index_at_589_nm": 2.01, "refractive_index_at_589_nm_by_polarisation": {"across c": 2.01, "along c": 2.0}, "birefringence_at_long_wavelengths": 0.001, "birefringence_at_589_nm": 0.007, "abbe_number": 21, "onset_of_direct_absorption_at_1_per_μm_eV": 3.14, "onset_above_band_gap_eV": 0.08, "onset_of_direct_absorption_at_10_per_μm_eV": 3.6, "direct_absorption_at_589_nm_per_μm": 0, "efficiency_of_an_ideal_solar_cell_0.5_μm_thick_by_direct_absorption_percent": 3.2}, "ground_state": {"method": "r²SCAN", "program": "dft", "energy_above_hull_meV_per_atom": 0, "magnetic_order": "ferromagnetic", "kind_of_order_is_decided_in_this_method": false}, "notes_on_the_results": {"notes": ["Every transition is moved up by 2.50 eV, which makes the least direct gap 3.07 eV, as in HSE06. That is also its band gap.", "The transition across r²SCAN's least direct gap, at a point near k = (0, 0, 0.57), is forbidden or nearly so: its Kane energy 2|p|²/m is under 0.01 eV. No transition at that point up to 3.0 eV higher has a mean Kane energy of 1 eV.", "Up to 10 eV, the mean ε₂, smoothed by 0.1 eV, has peaks of 1.1 at 3.6 eV and 1.5 at 5.1 eV.", "Sunlight (AM1.5G) offers 1.5 mA/cm² above the band gap of 3.07 eV, of which a film 500 nm thick on a mirror, with no reflection at its front, absorbs 1.2. With only the radiative loss of a perfect absorber with that gap, a film's efficiency would be 3.2%. That is as uncertain as the absorption near the edge.", "The shift exceeds the gap that it corrects, so the strength of the absorption near the edge is uncertain. Where that absorption is strong, the index is uncertain too, even at long wavelengths. In a magnet one shift for all transitions is crude, and those within an ion's own shell, which colour many such crystals, are missing. If p, d or f levels of Sb form a band edge, spin–orbit coupling mixes them, which can brighten a weak or forbidden transition, though not one that parity forbids. r²SCAN misplaces the f levels of Eu, so the transitions from or to them are unreliable.", "The remaining notes are on the crystal's structure and ground state.", "Its Eu has a moment of about 6 μB, which marks it as trivalent, or nearly so. The real trivalent ion has no moment in its ground state, since its orbital moment, which is left out here, cancels its spin. r²SCAN also puts its one empty majority-spin 4f level at or just above the Fermi level, which closes any real gap or makes it far too narrow.", "The magnetic order is undecided, since the lowest states are too close to rank with confidence.", "The gap depends on the order: in r²SCAN and on the same k-points, another state, with opposed spins and no net moment, has a gap that is 0.10 eV wider."]}, "run_times": {"this_property": ["HSE06 single point with band energies (22 atoms, 3×3×3 k-mesh, bands at 4 k-points, spin-polarised): 97 s on 16 vCPUs (Intel Xeon).", "r²SCAN single point with independent-particle optics (22 atoms, 196 k-points, 98-point k-mesh for the optics, 209 bands, k·p interpolation between the k-points, spin-polarised): 89 s on 16 vCPUs (Intel Xeon).", "r²SCAN single point with independent-particle optics (22 atoms, 196 k-points, 1 k-point for the optics, 64 empty bands, spin-polarised): 68 s on 16 vCPUs (Intel Xeon).", "Together these used 68 vCPU-minutes."]}}